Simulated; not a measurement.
{"formula": "VCl3", "space_group": "R-3", "property": "relaxed structure and ground state", "method": {"name": "r²SCAN+D4", "program": "dft", "in_general": "The crystal is relaxed with density functional theory in a plane-wave PAW code, using r²SCAN+D4, with spin. That is r²SCAN, a meta-GGA functional, with the D4 correction for dispersion forces. DFT starts from a learned potential's guess (PET-MAD or PET-OMat) where that lies near the starting structure, and from the starting structure too where the guess goes far. A few collinear magnetic orders are tried wherever a moment survives, and the relaxation keeps the starting symmetry unless such an order lowers it. All this is at 0 K, for perfectly ordered crystals, without zero-point energy, spin–orbit coupling or a Hubbard U. D4 adds an attraction between pairs of atoms, whose strength goes by their elements, their numbers of neighbours and their estimated charges, and a term for triples. For many elements the pairs' strength can change abruptly with the number of neighbours, which put steps of up to 40 meV per atom in the energies of their measured crystals as we scaled the cells. Such steps turned up with Be, Na, Mg, K, Ca, Cr, Mn, Fe, Co, Ni, Rb, Sr, Tc, Ru, Pd, In, Sn, Cs, Ba, Eu, Re, Os, Tl and Pb, though seldom with some of them. Smaller ones, of up to about 7 meV per atom, also turned up with some of the other elements, most often Mo and W."}, "caution": "Some of these results are doubtful; see the notes after them.", "values": {"volume_Å3_per_atom": 23.47, "density_g_per_cm3": 2.78, "formation_energy_eV_per_atom": -1.686, "band_gap_eV": 0.85, "least_direct_gap_eV": 0.87, "magnetic_order": "antiferromagnetic", "net_spin_moment_μB_per_formula_unit": 0.0, "largest_atomic_spin_moment_μB": 1.73}, "structure": {"cell": {"a": 6.091, "c": 17.528}, "sites": [["V", "6c", 0, 0, 0.1665], ["Cl", "18f", 0.0005, 0.3593, 0.4227]], "relaxed_in": "r²SCAN+D4", "starting_structure": "a measured one from the Crystallography Open Database", "before_relaxation": {"space_group": "R-3", "cell": {"a": 6.012, "c": 17.34}, "sites": [["V", "6c", 0, 0, 0.1667], ["Cl", "18f", 0, 0.3333, 0.422]]}}, "measured": ["Measured at an unlisted temperature: a = 6.012 Å and c = 17.340 Å (Klemm and Krose, Zeitschrift für anorganische und allgemeine Chemie 253, 218, 1947; COD 1536707). Cells that old were often given in kX units, and so may be 0.2% too short. The relaxed volume is 3.8% larger. In the measured cell, the relaxed fractional coordinates put every atom within 0.16 Å of its measured place."], "notes_on_the_results": {"notes": ["Relaxed VCl₃: space group R-3, 8 atoms in the primitive cell, 23.47 Å³ per atom, 2.78 g/cm³", "Neighbours: V has 6 Cl at 2.38 Å [VCl₆ octahedron, angles 85 to 94°]. Cl has 2 V at 2.38 Å (95° apart). The shortest V–V distance is 3.52 Å.", "The strongest bonds, judged by their lengths, form layers, and the shortest contact between those is Cl–Cl at 3.70 Å.", "DFT ends in this structure both from the starting structure and from a learned potential's guess.", "Formation energy: −1.686 eV per atom, from bcc V (space group Im-3m) and Cl₂ molecules.", "Magnetism: antiferromagnetic, with no net moment. Spins are opposed in 1/3 of the V–V pairs at 3.52 Å. The spins form (101) layers 1.7 to 3.4 Å apart, two up and two down. The moments within atomic spheres, whose radii are about 0.4 of each atom's shortest bond and so grow with it, are V ±1.73 μB.", "This is the lowest state found from 12 collinear starts. On the structure to which parallel spins first relaxed, rougher runs with fewer k-points give the states these energies in meV per V, by the share of V–V pairs that are opposed: this order (1/3 at 3.56 Å, none at 5.82 Å and 4/9 at 6.82 Å), −65; 1/3 at 3.56 Å, all at 5.82 Å and 5/9 at 6.82 Å, −65; 1/3 at 3.56 Å, none at 5.82 Å and 1/3 at 6.82 Å, −56; 1/3 at 3.56 Å, all at 5.82 Å and 2/3 at 6.82 Å, −56; parallel, 0; all at 3.56 Å, none at 5.82 Å and 2/3 at 6.82 Å, +164. With each relaxed and with the full k-points, this state lies 1.9 meV per V below parallel spins. The list leaves out further states, from −55 up. In the list, the states at 0 and +164 are metals.", "Parallel spins gain 107 meV per V by a distortion that changes the crystal's symmetry, to which an opposed order led, and the comparison allows for that.", "This order strains the crystal by up to 1.5% and shifts atoms by up to 0.05 Å, which is averaged out in the structure above. Before that averaging, V has 6 Cl (2 at 2.32, 2 at 2.39 and 2 at 2.42 Å).", "The list is from before parallel spins gained 107 meV per V, so its differences hold much of that gain, and aren't couplings of the spins.", "Band gap (r²SCAN+D4): 0.85 eV, indirect. The least direct gap is 0.87 eV. That is in the zone of the magnetic cell, which is twice as large as the crystal's primitive cell and folds its bands."]}, "run_times": {"this_calculation": ["r²SCAN+D4 single point, 5 runs (spin-polarised): from 13 s (8 atoms, 4×4×4 k-mesh) to 30 s (16 atoms, 50 k-points, light settings) on 4 vCPUs (Intel Xeon), summing to 1.7 min.", "r²SCAN+D4 relaxation, 14 runs (spin-polarised): from 5 s (16 atoms, 108 k-points, 2 steps) to 90 s (32 atoms, 30 k-points, 11 steps) on 16 vCPUs, summing to 5.0 min.", "r²SCAN+D4 single point, 10 runs: from 4 s (8 atoms, 100 k-points, light settings) to 27 s (8 atoms, 6×6×6 k-mesh, spin-polarised) on 4 vCPUs (Intel Xeon), summing to 97 s.", "r²SCAN+D4 single point, 17 runs (spin-polarised, light settings): from 5 s (16 atoms, 32 k-points) to 27 s (32 atoms, 32 k-points) on 16 vCPUs, summing to 3.4 min.", "r²SCAN+D4 single point with band energies, 2 runs (16 atoms, 108 k-points, spin-polarised): 46 s (bands at 91 k-points) and 65 s (bands at 203 k-points) on 16 vCPUs (Intel Xeon).", "Together these used 2.9 vCPU-hours."]}}